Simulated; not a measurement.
{"formula": "ZrPdZn2", "space_group": "Pmmn", "property": "electric field gradients and quadrupole couplings", "method": {"name": "r²SCAN", "program": "our DFT code", "known_error": "In our tests on 74 crystals, 83 quadrupole couplings of various elements lay typically 10% from the measured ones, and within 25% four times in five, though small ones can be far off."}, "notes": ["The gradients are for atoms at rest. Vzz is the tensor's principal value of largest size. A coupling is the size of eQVzz/h, for the isotope's tabulated quadrupole moment Q (Stone, IAEA, INDC(NDS)-0833, 2021).", "The gradient at Pd is what is left of large parts that cancel. In our repeats of gradients over 0.3 × 10²¹ V/m² that passed our other checks, our DFT code's and VASP's sizes differed by over a quarter at 3 of 36 sites of Pd and 12 of 55 of Pt."], "caution": "Some of these results are doubtful; see the notes after them.", "structure": {"origin_choice": 2, "cell": {"a": 4.527, "b": 6.186, "c": 4.542}, "sites": [["Zr", "2a", 0.25, 0.25, 0.1716], ["Pd", "2b", 0.25, 0.75, 0.1942], ["Zn", "4e", 0.25, 0.5088, 0.6758]], "relaxed_in": "r²SCAN", "starting_structure": "a calculated one from the Alexandria database"}, "values": {"sites": {"Zr": {"Vzz_1e21_V_per_m2": 4.31, "asymmetry": 0.17, "isotope": "91Zr", "quadrupole_coupling_size_MHz": 18.4, "highest_NQR_line_MHz": 5.47}, "Pd": {"Vzz_1e21_V_per_m2": -4.72, "asymmetry": 0.68, "isotope": "105Pd", "quadrupole_coupling_size_MHz": 75.3, "highest_NQR_line_MHz": 21.0}, "Zn": {"Vzz_1e21_V_per_m2": 1.22, "asymmetry": 0.81, "Vzz_axis": "at 82° to its shortest bond (to Pd)", "isotope": "67Zn", "quadrupole_coupling_size_MHz": 3.6, "highest_NQR_line_MHz": 0.982}}}, "ground_state": {"method": "r²SCAN", "program": "our DFT code", "energy_above_hull_meV_per_atom": 40, "magnetic_order": "none"}, "notes_on_the_results": {"notes": ["At Zr and Pd, a coarser mesh of k-points may change the gradient by up to a quarter, or by 0.04 × 10²¹ V/m² where it is small.", "Where the asymmetry is near 1, Vzz's sign and axis say little."]}, "run_times": {"this_property": ["Our DFT code, r²SCAN single point with electric field gradients, 2 runs (8 atoms): 7 s (1,400 k-points) and 20 s (3,042 k-points) on 16 vCPUs (AMD EPYC)."]}}